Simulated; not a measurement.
{"formula": "ScSb3Te6", "space_group": "R-3m", "property": "point defect", "of": {"defect": "Te vacancy", "site": ["Te", "6c", 0, 0, 0.2133]}, "method": {"name": "HSE06 supercell at one k-point, with the atoms relaxed from where r²SCAN+rVV10 left them after a search in PBEsol, and corrected for its size, with r²SCAN+rVV10's changes of energy in a larger supercell of 120 atoms", "program": "VASP 6.6.1, with our DFT code for the band gap and the permittivities, and pydefect 0.10.1 for the correction", "known_error": "Seven anion vacancies' levels were 0.5 eV from measured ones on average; those tests had no larger supercell and no relaxation in the hybrid."}, "notes": ["An element's sites are numbered in the order in which the structure lists them.", "The remaining notes are on the crystal's structure and ground state.", "Without spin–orbit coupling, a narrow gap in r²SCAN+rVV10 of a compound of Sb, Te, Hg or Tl can be too wide as well as too narrow."], "caution": "Some of these results are doubtful; see the notes after them.", "structure": {"cell": {"a": 8.486, "c": 31.159}, "sites": [["Sc", "6c", 0, 0, 0.3897], ["Sb", "18h", 0.166, 0.834, 0.9348], ["Te", "3a", 0, 0, 0], ["Te", "6c", 0, 0, 0.2133], ["Te", "9e", 0.5, 0, 0], ["Te", "18h", 0.1575, 0.8425, 0.5524]], "relaxed_in": "r²SCAN+rVV10", "starting_structure": "an ordered model of a disordered alloy, made by putting other elements into a structure from the Materials Project or the Crystallography Open Database and relaxing it with the learned potential PET-OMat"}, "values": {"host_band_gap_eV": 1.02, "stable_charges": null, "transition_levels": [{"charges": "+2/0", "above_valence_band_eV": null, "below_conduction_band_eV": null}]}, "ground_state": {"method": "r²SCAN+rVV10", "program": "our DFT code", "energy_above_hull_meV_per_atom": 8, "magnetic_order": "none"}, "notes_on_the_results": {"notes": ["Charges from +2 to 0 were calculated, in a supercell of 60 atoms whose images lie 11.5 Å apart. There, at one mean-value k-point, away from Γ, VASP relaxed 21 defect structures with PBEsol, and then, with r²SCAN+rVV10, the best at each charge that the defect held. A relaxation stops, often at its first step in the second functional, once it is predicted to gain under 4 meV more in the first or 8 meV in the second, and that gain is counted. One that runs out of steps may have up to 50 meV left. The size correction (after Kumagai and Oba) uses a static permittivity of 17 to 76 by axis. Each of three sites of Te had its own search through the charges. The numbers here are for the site Te2, on which the defect costs least in r²SCAN+rVV10, to within 0.1 eV, in mid-gap. Of the four sites that Te has, only three were calculated.", "VASP then relaxed the perfect cell and two of the defect's structures in HSE06, on the same lattice but without dispersion forces. The perfect cell's atoms moved by up to 0.07 Å, which gained 0.12 eV, and the defect's structures were given the same moves beforehand. The valence-band top is the perfect cell's highest level, moved by r²SCAN's step from its k-point to the true top. The gap of 1.02 eV is HSE06's by our DFT code on r²SCAN's structure, plus the 0.04 eV by which relaxing widened it at the cell's k-point. These values leave out spin–orbit coupling, which narrows the ground state's gap by 0.08 eV.", "With r²SCAN+rVV10, VASP also relaxed the states that are stable or nearly so in a larger supercell, of 120 atoms whose images lie 16.6 Å apart, and corrected them likewise. That changed their energies by −0.04 eV at +2 and −0.01 eV at 0. HSE06 wasn't run in that cell, and its energies at those charges are given the same changes.", "As the Fermi level rises through the gap, the defect's charge seems to go from +2 to 0. (+2/0) isn't settled: at a charge of +1, not every starting structure settled in the search for a distortion that traps its electron. Whatever that state's energy, the charges +2 and 0 cross 0.73 eV above the valence-band top and 0.29 eV below the conduction-band bottom. The charge of 0 may not be stable at all, since the state at a charge of +1 may lie lower. No negative state was found to be stable in the gap.", "Counting from the valence-band top, the study from r²SCAN+rVV10's energies, in HSE06's gap of 0.98 eV on r²SCAN's structure, has (+2/0) unsettled at 0.57 eV.", "At a charge of +2, its 3 nearest Sb (at first 2.98 Å away) move about 0.25 Å outwards. At a charge of 0, its 3 nearest Sb (at first 2.98 Å away) move by up to 0.2 Å outwards and 0.2 Å inwards.", "The defect's own relaxation in HSE06 gained 0.03 eV at +2 and 0.04 eV at 0.", "No run was made at a negative charge, since the search stops where PBEsol shows no level of the defect's own for more electrons, so such a state isn't ruled out. Not every starting structure settled in the search for a distortion that traps an electron at a charge of +2, so a lower state at a charge of +1 may have been missed.", "The levels on the other sites are only for information, and are from r²SCAN+rVV10's energies in the first supercell, counted from HSE06's valence-band top. On Te1 it costs 0.10 eV more in mid-gap, and has (+2/0) at 0.61 eV. On Te3 it costs 1.11 eV more in mid-gap, and has (+2/0) at 0.46 eV.", "The study in r²SCAN has these doubts, which the hybrid hasn't tested. With the Fermi level at the conduction-band bottom, Sb on Te's site and a distant vacancy of Sb together cost 2.1 eV less, so there this vacancy may turn into such a pair."]}, "run_times": {"this_property": ["Our DFT code, r²SCAN single point (20 atoms, 16 k-points): 10 s on 4 vCPUs (AMD EPYC).", "Our DFT code, r²SCAN single point (20 atoms, 108 k-points): 12 s on 16 vCPUs (AMD EPYC).", "Our DFT code, r²SCAN single point with band energies, 2 runs (20 atoms, 49 k-points): 12 s (bands at 19 k-points) and 15 s (bands at 39 k-points) on 16 vCPUs (AMD EPYC).", "Our DFT code, r²SCAN single point with band energies (20 atoms, 36 k-points, bands at 4 k-points): 14 s on 4 vCPUs (AMD EPYC).", "Our DFT code, HSE06 single point with band energies (20 atoms, 25 k-points, bands at 4 k-points): 2.4 min on 32 vCPUs (AMD EPYC).", "Our DFT code, r²SCAN DFPT Γ-point phonons, permittivity and Born charges with their ground state (20 atoms, 49 k-points, 196-point k-mesh for the density and further k-points of its own for the field's response): 9.3 min on 16 vCPUs (AMD EPYC).", "pydefect, finite-size charge corrections, 19 runs: 2 to 3 s each on 4 vCPUs (AMD EPYC), summing to 56 s.", "Its runs, timed or not, include those on the perfect crystal, and the semilocal search for the defect's structures."]}}